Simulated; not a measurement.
{"formula": "PaHTeI", "space_group": "R3m", "property": "lattice thermal conductivity", "of": {"temperature_K": 300}, "method": {"name": "the phonons' Boltzmann equation with three-phonon, four-phonon and isotope scattering but none by electrons or spins, and wave-like tunnelling between branches, on forces from r²SCAN+rVV10", "program": "The DFT code, phono3py 4.13 and FourPhonon 1.3, with our own scripts for the force constants", "known_error": "In our tests near 300 K, some in PBEsol, crystals that were too anharmonic for this method or had imaginary modes came out at 0.3 to 4 times the measured value."}, "notes": ["The crystal is taken as perfectly ordered, and any mixing of its elements on one kind of site, as in a solid solution, would usually lower the conductivity, and greatly if their masses differ widely.", "The forces are those of the ferromagnetic state that was calculated, at 0 K. Heat that the spins carry is left out, and so is their scattering of phonons. That scattering would lower the lattice's part, above all where the spins are disordered. In r²SCAN+rVV10 the crystal has no gap, or one of under 0.1 eV. Heat that electrons carry, which is most of a good metal's, is left out, and so is their scattering of phonons. In our test, InAs, InSb and black phosphorus, whose calculated gaps are under 0.1 eV, came within 13% of their measured conductivities. Cu, TiC and θ-TaN came within 15% of the lattice's part in published calculations that have that scattering, but W was 4 times as high. Al was about 2 to 3.5 times as high as published even without it. TiN, HfN, TaC and NbC, which were checked for their high values, were 4 to 9 times as high as published lattice parts.", "The supercells' electrons are smeared by 0.2 eV, which weakens any anomaly that comes from the Fermi surface.", "Pa is taken as one isotope, and the defects that radioactive decay leaves in a real crystal, which lower its conductivity, are left out.", "Wavevectors q are in the reciprocal axes of the conventional cell.", "The vibrations are calculated without spin–orbit coupling, which can shift them with such heavy atoms.", "The remaining notes are on the crystal's structure and ground state.", "Few compounds of Pa have been made, so a missing competing phase is likelier than usual.", "A partly filled 5f shell has several states in r²SCAN, and a calculation can end in one that is up to 0.1 eV per atom above the lowest, with another gap and another ranking of the magnetic orders. In our tests, r²SCAN's volumes for metals with moments on uranium, plutonium or americium ran from 6% too small to 15% too large.", "The ground state's moments on protactinium are the spins alone, without the orbital moments that spin–orbit coupling brings. The real moments on protactinium, and their order, may be quite different, and in many such metals they vanish.", "DFT can miss strong correlation in the 5f bands of protactinium, so the real states at the Fermi level may be quite different.", "r²SCAN+rVV10 can give a metal moments that are too large, or that the real one lacks, and can choose the wrong order."], "caution": "Some of these results are doubtful; see the notes after them.", "values": {"conductivity_W_per_m_K": null}, "structure": {"cell": {"a": 4.052, "c": 22.584}, "sites": [["Pa", "3a", 0, 0, 0], ["H", "3a", 0, 0, 0.3286], ["Te", "3a", 0, 0, 0.7541], ["I", "3a", 0, 0, 0.5693]], "relaxed_in": "r²SCAN+rVV10", "starting_structure": "a calculated one from the Alexandria database"}, "ground_state": {"method": "r²SCAN+rVV10", "program": "dft", "energy_above_hull_meV_per_atom": 0, "magnetic_order": "ferromagnetic", "kind_of_order_is_decided_in_this_method": false}, "notes_on_the_results": {"notes": ["The conductivity isn't settled, since the calculation gives its phonons a mean width of 13.8% of their frequencies, which is too wide for the method, whose limit is 8%. That width may be the method's error, since the crystal has stiff bonds, with phonons up to 958 cm⁻¹, and where such bonds swing, as in a molecular ion, this method can overstate four-phonon scattering. Without four-phonon scattering, whose calculated rates are unsure once they are so high, the mean width would be 2.4%. The fitted force constants give no imaginary phonon.", "The solution itself came to 0.68 W/(m K), as a mean over directions. That and the figures below may be far off, and count as no values. In our tests, crystals that were too anharmonic mostly came out at 0.4 to 0.9 times their measured conductivities, but CuI at 4 times. The force constants were fitted to the forces in 150 randomly displaced supercells, without the long-range forces of Born charges, which need a gap.", "By direction, the solution came to 0.82 W/(m K) in the plane of a and b, and 0.42 along c. Across weak bonds the value is the least sure: in three layered crystals, other random supercells moved it by 11 to 24%, and the ratio of the best direction to the worst by up to 37%.", "The heat capacity is 1.24 MJ/(m³ K). In displacements as large as classical thermal motion's, the cubic forces are 20% of the harmonic ones. The strongest bonds set that figure, which says little of a loosely held atom. Over all the modes, most of which carry little heat, the phonons' widths are on average 13.8% of their frequencies, and would be 2.4% without four-phonon scattering. Four-phonon collisions make 40% of the scattering of those that carry the heat.", "Half of the heat is carried by phonons below 27 cm⁻¹, and nine tenths below 65, in a spectrum that reaches 958 and whose widest gap runs from 178 to 753. Half is carried by free paths of over 13 nm, in modes that hold 1.3% of the heat capacity. Half is carried by phonons that are faster than 1.6 km/s, and half by those that live longer than 8.8 ps. These medians follow whichever modes still carry the heat, so more scattering can raise them.", "By frequency, in steps of 20 cm⁻¹ from zero, the shares of the heat are 35, 40, 12, 3, 4 and 2%, with 3% above 120. By branch, counted from the lowest at each wavevector, the first 6 carry 48, 24, 18, 2, 3 and 1%, and the other 6 together 3%.", "These are the 8 modes with the largest shares of the heat on this mesh of 3,969 wavevectors, each with its number of equivalent wavevectors, its frequency, speed and lifetime, and their joint share: branch 3 at q = (0, 0, 1/3), ×2, 11 cm⁻¹, 2.2 km/s, 170 ps, 5.5%; branch 3 at q = (1/21, 0, 0), ×6, 15 cm⁻¹, 3.1 km/s, 12 ps, 1.9%; branch 3 at q = (1/21, 0, 1/3), ×6, 17 cm⁻¹, 2.8 km/s, 14 ps, 1.7%; branch 2 at q = (1/21, 0, 0), ×6, 9 cm⁻¹, 2.0 km/s, 27 ps, 1.7%; branch 2 at q = (1/21, 0, 1/3), ×6, 11 cm⁻¹, 2.0 km/s, 26 ps, 1.5%; branch 1 at q = (0, 0, 1/3), ×2, 6 cm⁻¹, 1.1 km/s, 190 ps, 1.4%; branch 2 at q = (0, 0, 1/3), ×2, 6 cm⁻¹, 1.1 km/s, 190 ps, 1.4%; branch 1 at q = (2/21, 1/21, 0), ×12, 16 cm⁻¹, 1.6 km/s, 24 ps, 1.4%. The modes nearest Γ also stand for the longer waves that the mesh misses, so their shares, and those of the lowest frequencies, depend on the mesh. The four-phonon rates are sampled at random, so the lifetime and share of a mode that is scattered mostly that way can be far off.", "It would be the same with one isotope of each element, and 1% higher by relaxation times. Tunnelling between modes gives 9% of it, or 0.06 W/(m K), which is left out of the shares of the heat above. Our own correction for the longest sound waves, which phono3py's mesh samples poorly, gives 9% of the conductivity. In grains of 100 nm, whose walls scatter every phonon, it is 0.56 W/(m K), or 82% as much. That includes 0.06 W/(m K) of tunnelling, which was calculated again with the walls' scattering added to the modes' widths. Of the heat in those grains, tunnelling aside, half is carried below 30 cm⁻¹ and nine tenths below 88, and the lowest three branches carry 88%. With tunnelling, the conductivity within such a grain is 0.71 W/(m K) along a, 0.71 along b and 0.24 along c. Tunnelling isn't calculated again for the mean value with one isotope of each element, but is held at 0.06 W/(m K). No value is given without four-phonon scattering, since it came out over three times as high or unphysical, as can happen where a mode has almost no three-phonon decay on the mesh.", "By the fitted force constants, the lowest optical mode at Γ is 83 cm⁻¹, moving the atoms mostly perpendicular to c, with 67% of its kinetic energy on I and 29% on Te; and the lowest mode of the waves that double the cell, at q = (0, 0, 3/2), is 16 cm⁻¹, moving the atoms mostly perpendicular to c, with 49% of its kinetic energy on Pa, 26% on Te and 25% on I. Under 40 cm⁻¹ the fit can be off by tens of cm⁻¹, and can hide a weak instability. A mode can be low because its atoms are heavy, so these shares needn't show which atom is held most loosely.", "At 300 K its phonons are strongly damped. Heat then also shifts their frequencies, which is left out, and can change the value by a third or more. The widths and the four-phonon share may be too high, and the conductivity too low, since the crystal has stiff bonds, with phonons up to 958 cm⁻¹, and where such bonds swing, as in a molecular ion, this method can overstate four-phonon scattering. Hydrogen's zero-point motion is large, and its effect on the force constants is left out. In our test, r²SCAN gave LiH 1.5 times its measured conductivity, and NaH 3 times a pressed pellet's.", "Its harmonic spectrum, by frozen waves, isn't settled, since shifts of the atoms by about 0.003 Å changed the energy or the moments by more than harmonic forces allow. So its stability isn't known, and the same may have spoilt the numbers here.", "The remaining notes are on the crystal's structure and ground state.", "The magnetic order is undecided, since the lowest states are too close to rank with confidence."]}, "run_times": {"this_property": ["Drawing of randomly displaced supercells: 1 s on 4 vCPUs (AMD EPYC).", "r²SCAN+rVV10 single point, 154 runs (spin-polarised): from 12 s (16 atoms, 36 k-points) to 6.5 min (32 atoms, 4×4×4 k-mesh) on 16 vCPUs, summing to 2.8 h.", "phono3py and FourPhonon, phonon Boltzmann transport with three-phonon scattering and randomly sampled four-phonon processes, after a fit of force constants to given forces (4 atoms, 3,969 three-phonon q-points): 4.4 min on 16 vCPUs (AMD EPYC).", "Together these used 45 vCPU-hours."]}}